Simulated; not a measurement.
{"formula": "Al2Si2O7", "space_group": "C2/m", "property": "large polarons", "method": {"name": "r²SCAN, by Fröhlich's model and Feynman's solution of it, from the band masses, the Born charges and the vibrations at Γ", "program": "dft", "known_error": "In our tests on six simple semiconductors and halides, the electrons' coupling lay within 20% of the value that follows from measurements in five (listed by Devreese, arXiv:cond-mat/0004497) and was half of it in CuCl (whose measured phonon we took from memory), and holes, edges of d or f bands and compounds of Pb, Bi or Po weren't tested."}, "notes": ["Masses are in electron masses, at the polar phonons' energy from each band edge, and α is the Fröhlich coupling. The model leaves out short-range forces, which can trap a carrier whatever its α.", "Here k is in the reciprocal vectors of the cell that is given.", "The remaining notes are on the crystal's structure and ground state.", "The gap in r²SCAN is typically 20 to 30% too narrow, by our tests."], "caution": "Some of these results are doubtful; see the notes after them.", "values": {"electron_frohlich_coupling": 2.42, "electron_polaron_binding_meV": 190, "electron_polaron_mass_m_e": 0.69, "hole_frohlich_coupling": null, "hole_polaron_binding_meV": null, "hole_polaron_mass_m_e": null, "mean_longitudinal_polar_phonon_meV": 76}, "structure": {"cell": {"a": 6.014, "b": 7.963, "c": 4.63, "beta": 104.07}, "sites": [["Al", "4g", 0, 0.3137, 0], ["Si", "4i", 0.233, 0, 0.4004], ["O", "2c", 0, 0, 0.5], ["O", "4i", 0.413, 0, 0.7333], ["O", "8j", 0.2307, 0.1702, 0.2038]], "relaxed_in": "r²SCAN", "starting_structure": "a calculated one from the Open Quantum Materials Database"}, "ground_state": {"method": "r²SCAN", "program": "dft", "energy_above_hull_meV_per_atom": 81, "magnetic_order": "none"}, "notes_on_the_results": {"notes": ["ε∞ is 2.89 and ε₀ is 12.1, and 1/ε∞ − 1/ε₀, as a mean over directions, is 0.258. The longitudinal polar modes that screen most lie between 40 and 134 meV. One mean stands for them only roughly.", "Electrons, at Γ: the conductivity mass is 0.43, and α uses ⟨√m⟩² = 0.43. Summed over the polar modes, α is 2.42, and with a mean phonon of 76 meV the length √(ħ/2mω) is 10.8 Å. The polaron is bound by 190 meV, and its mass is 0.69.", "Holes, at Γ: the conductivity mass is 2.8, and α uses ⟨√m⟩² = 4.0. Summed over the polar modes, α is 7.52, and with a mean phonon of 73 meV the length √(ħ/2mω) is 3.6 Å. The polaron is bound by 652 meV, and its mass is 470. With the band's anisotropy, the coupling is taken to add to the polaron's mass as α = 10.86 would in a round band. By direction and band, the masses run from about 1.0 to 11 or more, so one mass stands for them only roughly. The polaron's binding and mass are unsure, since so strongly coupled a carrier may well trap itself and hop, which a large polaron's model doesn't describe. None of these numbers for the holes counts as a value, since in r²SCAN another valley at a point near k = (0.3, 0, 0.17), or a flat stretch of the band, lies within 0.05 eV of their edge, and the model leaves that out.", "The remaining notes are on the crystal's structure and ground state.", "Another structure of this formula, one from the Materials Project in space group C2/c, lies 73 meV per atom below the crystal."]}, "run_times": {"this_property": ["r²SCAN DFPT Γ-point phonons, permittivity and Born charges with their ground state (11 atoms, 80 k-points, further k-points of its own for the field's response): 12 s on 16 vCPUs (AMD EPYC).", "r²SCAN single point with band energies, 3 runs (11 atoms, 80 k-points): from 7 s (bands at 15 k-points) to 18 s (bands at 105 k-points) on 4 vCPUs, summing to 33 s.", "Together these used 5.4 vCPU-minutes."]}}